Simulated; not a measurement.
{"formula": "DyNi4B", "space_group": "P6/mmm", "property": "Bader charges", "method": {"name": "r²SCAN, with Bader's analysis of the density", "program": "our DFT code", "known_error": "In our tests on ten compounds of lanthanides with 4f in the core, our DFT code's charge on the lanthanide was 0.03 to 0.08 e higher than VASP's, and no other element's differed by more."}, "notes": ["Sites are numbered by element in the order of the structure's list, and are given only where an element's atoms differ by 0.05 e or more.", "A Bader charge is not an oxidation state: in a salt it's usually smaller, and in an alloy it also counts how the atoms share the space.", "Our own script averages the atoms' charges, and gives any maximum of the density on a bond between two like atoms of a non-metal or metalloid to those atoms.", "Electrons between the atoms, as in an electride, count as an atom's unless the density has a maximum there.", "The remaining notes are on the crystal's structure and ground state.", "Dy is calculated as trivalent, with its 4f electrons held in the core, so their moment and levels are left out. Its PAW file is pslibrary's, regenerated with an added f projector that was set by agreement with VASP."], "values": {"mean_charges_e": {"Dy": 1.59, "Ni": -0.32, "B": -0.32}, "charges_of_unlike_sites_e": {"Ni1": -0.36, "Ni2": -0.3}, "mean_basin_volumes_Å3": {"Dy": 14.9, "Ni": 12.5, "B": 7.7}}, "structure": {"cell": {"a": 4.93, "c": 6.88}, "sites": [["Dy", "1a", 0, 0, 0], ["Dy", "1b", 0, 0, 0.5], ["Ni", "2c", "1/3", "2/3", 0], ["Ni", "6i", 0.5, 0, 0.2915], ["B", "2d", "1/3", "2/3", 0.5]], "relaxed_in": "r²SCAN", "starting_structure": "a calculated one from the Materials Project"}, "ground_state": {"method": "r²SCAN", "program": "our DFT code", "energy_above_hull_meV_per_atom": 0, "magnetic_order_without_4f_moments": "none"}, "run_times": {"this_property": ["Our DFT code, r²SCAN single point with Bader charges (12 atoms, 700 k-points): 43 s on 4 vCPUs (AMD EPYC)."]}}